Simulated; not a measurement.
{"formula": "TiGeSe3", "space_group": "Pnma", "property": "band gap", "method": {"name": "HSE06, without phonons or spin–orbit coupling, but for the values that name the coupling", "program": "dft", "known_error": "In our tests on 27 semiconductors to which it gave under 1 eV, HSE06 missed the measured gap by 0.2 eV on average."}, "notes": ["HSE06's band edges were sought on its k-mesh, at points where the ground state's bands lie at or near their edges, and where its own levels pointed to a narrower gap. So a place that symmetry doesn't fix is usually taken from those bands, and is only rough.", "The change that spin–orbit coupling makes to the gap is from HSE06 made self-consistent with it.", "Coordinates of k are in the reciprocal axes of the conventional cell."], "structure": {"cell": {"a": 9.39, "b": 3.619, "c": 13.958}, "sites": [["Ti", "4c", 0.1517, 0.25, 0.047], ["Ge", "4c", 0.0739, 0.25, 0.6571], ["Se", "4c", 0.0171, 0.25, 0.8898], ["Se", "4c", 0.1764, 0.25, 0.4872], ["Se", "4c", 0.2615, 0.25, 0.2154]], "relaxed_in": "r²SCAN+rVV10", "starting_structure": "a calculated one from the Alexandria database"}, "values": {"band_gap_eV": 0.59, "gap_type": "indirect", "valence_top_at": "near k = (0.25, 0, 0)", "conduction_bottom_at": "zone-boundary point k = (0.5, 0, 0)", "least_direct_gap_eV": 0.63, "least_direct_gap_at": "near k = (0.29, 0, 0.13)", "band_gap_with_spin_orbit_eV": 0.56, "least_direct_gap_with_spin_orbit_eV": 0.59}, "ground_state": {"method": "r²SCAN+rVV10", "program": "dft", "energy_above_hull_meV_per_atom": 10, "band_gap_eV": 0.21, "magnetic_order": "none"}, "notes_on_the_results": {"notes": ["At their nearest, the two edges' k-points lie 0.17 Å⁻¹ apart."]}, "run_times": {"this_property": ["HSE06 single point with band energies, 3 runs (20 atoms, 32 k-points): from 36 s (bands at 7 k-points) to 42 s (bands at 11 k-points) on 32 vCPUs, summing to 2.0 min.", "HSE06 single point with band energies, 3 runs (20 atoms, 10 k-points): from 29 s (bands at 9 k-points) to 54 s (bands at 14 k-points) on 16 vCPUs (AMD EPYC), summing to 2.2 min.", "HSE06 single point (20 atoms, 32 k-points): 28 s on 32 vCPUs (AMD EPYC).", "HSE06 single point (20 atoms, 10 k-points): 19 s on 16 vCPUs (AMD EPYC).", "r²SCAN+SOC single point with band energies (20 atoms, 36 k-points, with a search for the band edges over many further k-points): 30 s on 16 vCPUs (AMD EPYC).", "HSE06+SOC single point with band energies, 3 runs (20 atoms, 10 k-points): from 2.0 min (bands at 4 k-points) to 5.2 min (bands at 14 k-points) on 32 vCPUs (AMD EPYC), summing to 11 min.", "r²SCAN single point, 2 runs (20 atoms): 12 s (20 k-points) and 24 s (84 k-points) on 4 vCPUs (AMD EPYC).", "r²SCAN single point with band energies, 3 runs (20 atoms, 60 k-points): from 9 s (bands at 10 k-points) to 20 s (bands at 75 k-points) on 16 vCPUs (AMD EPYC), summing to 39 s.", "Together these used 8.4 vCPU-hours."]}}